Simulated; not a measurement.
{"material": "P4₂/nmc HfO₂(001), distorted by relaxation, on P4₂/mnm MoO₂(001)", "what": "A dielectric film's permittivity, and the inverse capacitance of its ideal interface, calculated in r²SCAN+rVV10", "check_against_measurements": "The interface capacitance from this method failed its check against measurements, so it is only an ideal, abrupt interface's and shouldn't be taken for a real device's. On six measured capacitors it did worse than guessing, being about 60 m²/F too low for two of amorphous Al₂O₃, for which sapphire stood in, and from 7 too low to 9 too high for the others. The permittivities were far better than guessing, but also missed the bars that were set beforehand: the static one through a few crystals with soft modes, and the electronic one narrowly.", "cell": {"method": "Both lattices are from r²SCAN+rVV10 in VASP, and the electrode is strained to fit the film. This is the pair's smallest fit, whose faces needn't be those that would grow. The learned potential PET-MAD, with D3's dispersion, relaxed 32 placings and chose the endings and how the two lie. r²SCAN+rVV10 in our DFT code then relaxed the stack to 0.01 eV/Å, within any symmetry that it nearly had, and with the electrode's last 3 Å held where that potential left it. The DFT runs have no spin. It wasn't searched for unstable modes, and nothing tests whether the two would react.", "film": {"bulk_lattice_lengths_A": [3.564, 3.564, 5.152], "atoms": 54, "thickness_between_outer_atoms_A": 23.0, "plane_at_the_interface_before_relaxing": "2 O"}, "electrode": {"bulk_lattice_lengths_A": [4.912, 4.912, 2.706], "atoms": 27, "thickness_between_outer_atoms_A": 11.0, "plane_at_the_interface_before_relaxing": "1 Mo and 2 O", "strain_in_the_plane": "+2.6% and +2.6%"}, "shortest_distance_across": "2.02 Å, from the electrode's Mo to the film's O"}, "warnings": ["Some of these results are doubtful; see the notes after them."], "definitions": "The permittivity is along the film's normal. For a film of thickness t, 1/C per area is t/(ε ε₀) plus this one interface's inverse capacitance, and a capacitor's other interface adds its own. t counts from where the film would begin if all its atoms had the density of its middle, and each Å by which that plane is moved into the film adds 11.29/ε m²/F. A negative value only means that the film acts thinner than t. The added oxide thickness is the same quantity in Å of SiO₂. The electrode's imperfect screening is included. A small part of that, the Fermi level's rise within its bands, was worked out from its levels outside the program. Here t counts from 0.51 Å above the electrode's highest atom. Our DFT code's own output counts t from the input's dielectric_boundary, midway between the two sides, and lacks that small part, so it prints another value.", "with_relaxed_ions": {"method": "r²SCAN+rVV10, on 5×5 k-points with 0.15 eV of Gaussian smearing. A charged sheet over the film draws in 3×10¹² electrons per cm², and the values come from a straight line through the potential's change in the film. The ions relax in its field, at 0 K, with the film free along its normal and in shear but clamped in its plane. Constant forces cancel those that the first relaxation left.", "program": "Our DFT code (PAW, 500 eV)", "known_error": "The permittivity was a median of 4% from measurements at room temperature, on 39 crystals, but four of the five measured above 30 came out 18 to 110% too high. The inverse capacitance failed its check, and in trials on about 40 stacks a thicker film, a tighter relaxation or an electrode's finer k-mesh moved it by up to 0.8 m²/F, but for one that then fell into another structure.", "warnings": ["Some of these results are doubtful; see the notes after them."], "why_null": "The film is too thin or uneven for one permittivity, which varies by 6% in its middle.", "errors_from_the_lines_bend_and_any_leak_alone": {"permittivity": 1.0, "inverse_capacitance_m2_per_F": 0.5}, "static_permittivity": null, "inverse_interface_capacitance_m2_per_F": 2.6, "added_oxide_thickness_A": 0.9, "notes_on_the_results": {"warnings": ["The gate stack's results may be inaccurate because the permittivity varies by 6.2% near the middle of the film. Use a thicker film of one material."]}}, "with_frozen_ions": {"method": "r²SCAN+rVV10, on 5×5 k-points with 0.15 eV of Gaussian smearing. A charged sheet over the film draws in 3×10¹² electrons per cm², and the values come from a straight line through the potential's change in the film. The ions are frozen.", "program": "Our DFT code (PAW, 500 eV)", "known_error": "The permittivity was 5% too high on average, against 36 measured crystals. This inverse capacitance wasn't compared with measurements. A k-mesh twice as fine moved it by up to 0.3 m²/F on ten electrodes. VASP repeated it within 0.5 on five of the six stacks that had a value in both codes.", "errors_from_the_lines_bend_and_any_leak_alone": {"permittivity": 0.04, "inverse_capacitance_m2_per_F": 0.3}, "electronic_permittivity": 4.55, "inverse_interface_capacitance_m2_per_F": 4.2, "added_oxide_thickness_A": 1.5}, "bulk_crystal": {"method": "The dielectric response of the film's bulk crystal in r²SCAN+rVV10, along the film's normal, at 0 K and in a fixed cell", "program": "our DFT code", "known_error": "Against measurements, the electronic value was 5% too high on average (41 crystals). The static one was a median of 5% off (43), but up to 60% too high where a mode is soft, and over three times too high in rutile.", "warnings": ["Some of these results are doubtful; see the notes after them."], "pressure_at_this_lattice_GPa": 1.3, "static_permittivity": 16.9, "electronic_permittivity": 4.48, "notes_on_the_results": {"warnings": ["The static dielectric tensor may be off by 0.2% because a polar mode is soft. Rerun with .accuracy('high') and without any SCF tolerance, then compare the two tensors."]}}, "structure": {"about": "As relaxed above. The first 54 atoms are the film's.", "cell_in_the_plane_A": [[3.564, 3.564], [-3.564, 3.564]], "symbols": "O Hf O O Hf O O Hf O O Hf O O Hf O O Hf O O Hf O O Hf O O Hf O O Hf O O Hf O O Hf O O Hf O O Hf O O Hf O O Hf O O Hf O O Hf O Mo O O Mo O O Mo O O Mo O O Mo O O Mo O O Mo O O Mo O O Mo O O", "positions_A": "-2.31 4.06 40.68; 1.15 2.27 39.77; -0.72 2.27 38.84; -2.31 4.46 37.97; 2.88 4.04 37.36; -0.52 2.10 36.08; -1.83 4.13 35.30; 1.10 2.27 34.41; -0.75 2.35 33.40; -2.28 4.61 32.66; -0.69 0.49 32.11; -0.50 2.09 30.76; -1.81 4.13 30.07; 1.10 2.26 29.17; -0.74 2.34 28.15; -2.30 4.44 27.49; -0.70 0.54 26.89; -0.25 2.10 25.54; -1.80 3.93 24.80; 1.61 2.34 24.26; 0.09 1.82 22.92; -1.77 3.33 22.10; 3.39 3.55 21.59; 0.37 1.53 20.30; -1.15 3.34 19.42; -1.43 5.31 18.91; 0.57 0.99 17.83; 1.10 3.98 40.87; 1.16 5.73 39.94; -0.56 6.16 39.07; 1.06 4.08 38.29; -0.58 3.97 37.05; -0.08 5.90 36.46; 1.28 3.88 35.72; -2.36 2.16 34.73; -0.50 6.38 33.85; 1.03 4.13 33.13; -0.57 3.94 31.79; -0.02 5.92 31.24; 1.28 3.87 30.51; -2.37 2.17 29.49; -0.53 6.37 28.62; 1.01 4.16 27.88; -0.58 3.93 26.54; -0.58 5.90 25.95; 1.30 4.15 25.23; -1.77 2.13 23.88; -0.17 5.88 23.34; 1.56 3.88 22.56; 0.03 3.36 21.22; -0.21 5.32 20.68; 1.85 3.61 19.85; -1.21 1.57 18.54; 0.39 5.26 18.03; 0.36 6.54 6.23; 2.07 2.98 6.00; -1.36 2.98 6.01; 0.36 2.98 7.34; 0.36 0.99 7.35; 0.36 4.96 7.34; 0.36 6.54 8.66; 1.93 2.97 8.63; -1.21 2.98 8.64; 0.37 2.98 9.84; 0.35 0.97 9.98; 0.35 4.98 9.98; 0.43 6.55 11.30; 1.82 2.98 11.33; -1.20 2.97 11.32; 0.37 2.98 12.80; 0.36 0.94 12.68; 0.32 5.01 12.70; 0.32 6.54 14.05; 1.92 3.02 14.07; -1.21 2.93 14.04; 0.32 3.00 15.28; 0.44 1.01 15.29; 0.27 4.94 15.37; 0.40 6.61 16.49; 2.06 3.12 16.99; -1.23 2.76 16.68"}, "notes_on_the_results": {"warnings": ["In the film's middle, bonds have changed by 0.31 Å rms and the spacing by +2.0%. So it is no longer quite the named crystal."]}, "run_times": ["structure search with the learned potential PET-MAD and D3 (81 atoms): 278 s on 16 vCPUs (AMD EPYC).", "r²SCAN+rVV10 relaxation of the stack in our DFT code (81 atoms): 557 s on 16 vCPUs (AMD EPYC).", "r²SCAN+rVV10 gating of the stack with frozen ions in our DFT code (81 atoms): 391 s on 16 vCPUs (AMD EPYC).", "r²SCAN+rVV10 gating of the stack with relaxed ions in our DFT code (81 atoms): 1,034 s on 32 vCPUs (AMD EPYC).", "r²SCAN+rVV10 dielectric response of the bulk crystal in our DFT code (6 atoms): 34 s on 16 vCPUs (AMD EPYC)."]}